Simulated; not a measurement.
{"property": "adsorption energy", "adsorbate": "HNMe2", "adsorbate_name": "dimethylamine", "adsorbate_formula": "C2H7N", "surface": "θ-TaN(0001), with a full layer of NH in the places of the next N", "series": ["Adsorption of HNMe2 on NHx-ended nitrides, changing the nitride"], "definition": "The energy of the slab with one adsorbate, less those of the relaxed clean slab and the free adsorbate, so that a negative one means binding. It has no zero-point, thermal or spin–orbit term.", "method": "Plane-wave PAW DFT, with a dipole correction and Gaussian smearing of 0.2 eV, extrapolated to none. r²SCAN+rVV10 relaxed the slabs at a cutoff of 570 eV with a shifted 2×2 mesh, and their energies are single points with a shifted 3×3 mesh. rev-vdW-DF2 and vdW-DF2 each relaxed the lowest structure and its references again, with no search of its own (so a looser form may be lower in it) and with the slab scaled to its own lattice, at 510 eV (570 for vdW-DF2). The free adsorbate is in a box, at Γ with 0.01 eV of smearing, relaxed from a conformer that the learned potential OrbMol chose. The DFT code's cutoffs are the middle of a smooth edge, and its single points have its search for lower electronic states. The slab's runs have no spin.", "slab": "The slab was cut from the bulk crystal, with 7 atomic layers, and Ta outermost on both sides. The lowest 3 are held at the bulk's places. Its cell has 48 Ta, 48 N and 12 H, and one adsorbate on one side, which is 1.12 per nm².", "search": "The learned potential PET-MAD with D3 and another learned potential proposed poses from 240 starts and 48 further moves. DFT took a few steps in 10 trials, and went on to relax 4. The search was for the whole molecule, and didn't look for its reactions, whose products may lie much lower. Starts were put in contact, so a barrier may lie between the gas and a structure here.", "known_errors": "This sort of face wasn't checked against measurements. On others r²SCAN+rVV10 mostly bound small adsorbates too strongly, with mean errors of 23% for atoms, radicals and CO on bare metals, 31% for other molecules there and 41% on bare conducting compounds. Against the RPA on its own structures, on Cu, Ru, Mo and TiN, r²SCAN+rVV10 bound molecules more strongly by 0.42 eV on average (44%, in 38 cases), and atoms and radicals by 0.45 eV (12%, in 17). rev-vdW-DF2 did so by 21% and 13%. In 70 random cases, two searches that were at least as thorough as this one differed by over 0.05 eV in five (by up to 1.2 eV, or about 50%), and in a sixth only one of them found a minimum with the molecule whole. So a lower structure is missed in a few per cent or more. In 25 cases, 1.3 to 2 times the area moved the energy by 0.02 eV on average (1%), and 0.19 at most. On ten metallic faces two more held layers moved CO's and O's energies by 0.06 eV on average (2%), and by 0.13 at most.", "notes": ["θ-TaN has the structure of WC, and isn't the usual hexagonal phase, ε. Barrier films are mostly cubic or amorphous. The full, ordered layer is an idealised ending."], "adsorption_energy_eV": {"r²SCAN+rVV10": -0.43, "rev-vdW-DF2": -0.35, "vdW-DF2": -0.35}, "agreement": "The 3 functionals agree on the sign. They span 0.08 eV, or 19% of r²SCAN+rVV10's value.", "in_r²SCAN+rVV10": {"geometry": {"about": "A bond here is a distance within 0.4 Å of the sum of two covalent radii, or 0.3 Å with H.", "binding": "No atom of it is within bonding distance of the surface, and it has no ordinary hydrogen bond.", "pair_that_comes_nearest_to_a_bond_ang": {"adsorbate H to surface Ta": 3.06}, "height_of_its_lowest_N_over_the_outermost_N_ang": 2.86, "largest_move_in_the_slab_but_for_H_ang": {"Ta": 0.02}, "shortest_distance_to_its_periodic_images_ang": 6.49}, "parts_of_the_energy_eV": {"straining_the_slab": 0.03, "straining_the_adsorbate": 0.0, "between_its_periodic_images_without_the_slab": 0.0, "joining_the_two_in_those_shapes": -0.46}, "rVV10's_term_within_the_whole_eV": -0.27, "bader_charges_e": {"net_on_the_adsorbate's_atoms": -0.02}, "dipole_of_the_free_adsorbate_debye": 0.97, "work_function_clean_and_covered_eV": [2.97, 3.25], "d_band_centre_of_the_clean_site_from_the_fermi_level_eV": {"Ta": 2.13}, "other_relaxed_structures": [{"binding": "No atom of it is within bonding distance of the surface. It accepts 1 hydrogen bond.", "energy_from_the_same_zero_eV": -0.4}], "structure": {"about": "In Å, from the slab's nearest atom, with z along the outward normal.", "cell_ang": [[10.15, 0.0, 0.0], [-5.075, 8.79, 0.0], [0.0, 0.0, 32.0]], "adsorbate": ["C 0.56 -1.44 2.26", "N -0.83 -1.45 1.86", "C -1.52 -0.24 2.26", "H 1.06 -2.33 1.88", "H 1.12 -0.55 1.91", "H 0.63 -1.46 3.35", "H -0.88 -1.53 0.85", "H -2.55 -0.24 1.88", "H -1.03 0.69 1.91", "H -1.57 -0.19 3.35"], "nearest_atoms_of_the_slab": ["H 0.00 0.00 0.00", "H -0.05 -3.17 0.01", "H -2.71 -1.63 0.01", "H 2.48 -1.57 0.01", "H -2.60 1.37 0.01", "N -0.06 -0.10 -1.00", "N -0.07 -3.06 -1.00", "N -2.62 -1.59 -1.00", "H 2.48 1.36 0.01", "H -0.06 2.82 0.01", "Ta -0.91 -1.59 -2.22", "H 2.48 -4.52 0.01", "H -5.15 -0.11 0.01", "N 2.48 -1.58 -1.01", "N -2.61 1.35 -1.01", "H -2.60 -4.50 0.01", "N 2.47 1.34 -1.00", "N -0.07 2.81 -1.00", "N 2.47 -4.51 -1.00", "N -5.14 -0.12 -1.00"]}}, "as_the_other_functionals_relaxed_it": {"rev-vdW-DF2": {"lattice_longer_by_percent": 0.3, "distance_from_its_H_to_Ta_ang": 3.13}, "vdW-DF2": {"lattice_longer_by_percent": 2.7, "distance_from_its_H_to_Ta_ang": 3.37}}, "orbital_levels_from_the_vacuum_eV": {"about": "An empty level within 1.2 eV of the vacuum is left out.", "r²SCAN+rVV10": {"free_adsorbate": {"highest_filled": -5.28}}}, "runs_below": "They are those on the slab with its adsorbate, and any that ran out of memory. The references' had like inputs, and are left out with their warnings. The first steps were stopped after six on purpose, which the DFT code can call a failure.", "run_times": ["relaxations with a learned potential, and not DFT (118 atoms): 29 s on one shared H100.", "search for poses with the learned potential PET-MAD-S 1.6.0 and D3 (118 atoms): 1,234 s on 16 vCPUs (AMD EPYC).", "r²SCAN+rVV10 first steps from several poses in the DFT code, 3 runs (118 atoms): 1,090 to 2,290 s each on 8 vCPUs (AMD EPYC, Intel Xeon).", "r²SCAN+rVV10 relaxation (118 atoms): 176 s on 8 vCPUs (AMD EPYC).", "run in the DFT code that needed more memory, 2 runs: 1,282 to 1,323 s each on 8 vCPUs (AMD EPYC).", "r²SCAN+rVV10 single point (118 atoms): 706 s on 16 vCPUs (AMD EPYC).", "r²SCAN+rVV10 single point, 3 runs (118 atoms): 1,029 to 1,298 s each on 8 vCPUs (AMD EPYC).", "rev-vdW-DF2 relaxation (118 atoms): 957 s on 8 vCPUs (AMD EPYC).", "rev-vdW-DF2 single point (118 atoms): 366 s on 8 vCPUs (AMD EPYC).", "vdW-DF2 relaxation (118 atoms): 537 s on 8 vCPUs (AMD EPYC).", "vdW-DF2 single point (118 atoms): 330 s on 8 vCPUs (AMD EPYC)."]}